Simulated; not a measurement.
{"formula": "Rb2Ag2ZrSe3S", "space_group": "P1", "property": "electric field gradients and quadrupole couplings", "method": {"name": "r²SCAN+rVV10", "program": "dft", "known_error": "In our tests on 74 crystals, 83 quadrupole couplings of various elements lay typically 10% from the measured ones, and within 25% four times in five, though small ones can be far off."}, "notes": ["The gradients are for atoms at rest. Vzz is the tensor's principal value of largest size. A coupling is the size of eQVzz/h, for the isotope's tabulated quadrupole moment Q (Stone, IAEA, INDC(NDS)-0833, 2021). A site's number counts its element's sites in the structure's order.", "The remaining notes are on the crystal's structure and ground state.", "r²SCAN+rVV10 puts Cu's and Ag's filled d levels too high, so such a compound's gap is typically 0.6 to 1.1 eV too narrow, and can close."], "values": {"sites": {"Rb1": {"Vzz_1e21_V_per_m2": 1.67, "asymmetry": 0.65, "Vzz_axis": "towards a neighbouring Se", "isotope": "87Rb", "quadrupole_coupling_size_MHz": 5.37, "highest_NQR_line_MHz": 2.87}, "Rb2": {"Vzz_1e21_V_per_m2": -1.49, "asymmetry": 0.56, "Vzz_axis": "at 16° to its shortest bond (to Se)", "isotope": "87Rb", "quadrupole_coupling_size_MHz": 4.82, "highest_NQR_line_MHz": 2.53}, "Ag1": {"Vzz_1e21_V_per_m2": -3.15, "asymmetry": 0.66}, "Ag2": {"Vzz_1e21_V_per_m2": -3.19, "asymmetry": 0.59}, "Zr": {"Vzz_1e21_V_per_m2": -1.26, "asymmetry": 0.09, "isotope": "91Zr", "quadrupole_coupling_size_MHz": 5.37, "highest_NQR_line_MHz": 1.61}, "Se1": {"Vzz_1e21_V_per_m2": 11.3, "asymmetry": 0.74}, "Se2": {"Vzz_1e21_V_per_m2": 12.2, "asymmetry": 0.55}, "Se3": {"Vzz_1e21_V_per_m2": 10.9, "asymmetry": 0.79}, "S": {"Vzz_1e21_V_per_m2": 5.52, "asymmetry": 0.69, "isotope": "33S", "quadrupole_coupling_size_MHz": 9.26, "highest_NQR_line_MHz": 4.98}}}, "structure": {"cell": {"a": 6.141, "b": 6.158, "c": 7.515, "alpha": 65.92, "beta": 90.05, "gamma": 89.41}, "sites": [["Rb", "1a", 0, 0, 0], ["Rb", "1a", 0.4675, 0.504, -0.0031], ["Ag", "1a", 0.2334, 0.5029, 0.5058], ["Ag", "1a", 0.747, 0.9927, 0.5075], ["Zr", "1a", 0.7352, 0.4965, 0.5035], ["Se", "1a", 0.4981, 0.8463, 0.2847], ["Se", "1a", 0.5024, 0.1504, 0.7249], ["Se", "1a", 0.9717, 0.3717, 0.2808], ["S", "1a", 0.9589, 0.6122, 0.7144]], "relaxed_in": "r²SCAN+rVV10", "starting_structure": "a calculated one from the Open Quantum Materials Database"}, "ground_state": {"method": "r²SCAN+rVV10", "program": "dft", "energy_above_hull_meV_per_atom": 24, "magnetic_order": "none"}, "run_times": {"this_property": ["r²SCAN+rVV10 single point with electric field gradients (9 atoms, 160 k-points): 13 s on 16 vCPUs (AMD EPYC)."]}}